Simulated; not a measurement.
{"formula": "Ba2Mg3Zn4", "space_group": "Cmce", "property": "electric field gradients and quadrupole couplings", "method": {"name": "r²SCAN", "program": "dft", "known_error": "In our tests on 74 crystals, 83 quadrupole couplings of various elements lay typically 10% from the measured ones, and within 25% four times in five, though small ones can be far off."}, "notes": ["The gradients are for atoms at rest. Vzz is the tensor's principal value of largest size. A coupling is the size of eQVzz/h, for the isotope's tabulated quadrupole moment Q (Stone, IAEA, INDC(NDS)-0833, 2021). A site's number counts its element's sites in the structure's order."], "caution": "Some of these results are doubtful; see the notes after them.", "values": {"sites": {"Ba": {"Vzz_1e21_V_per_m2": 2.08, "asymmetry": 0.61, "isotope": "137Ba", "quadrupole_coupling_size_MHz": 11.9, "highest_NQR_line_MHz": 6.29}, "Mg1": {"Vzz_1e21_V_per_m2": 0.87, "asymmetry": 0.29, "isotope": "25Mg", "quadrupole_coupling_size_MHz": 4.21, "highest_NQR_line_MHz": 1.24}, "Mg2": {"Vzz_1e21_V_per_m2": 1.26, "asymmetry": 0.57, "isotope": "25Mg", "quadrupole_coupling_size_MHz": 6.05, "highest_NQR_line_MHz": 1.72}, "Zn1": {"Vzz_1e21_V_per_m2": 5.13, "asymmetry": 0.3, "Vzz_axis": "at 89° to its shortest bond (to Mg)", "isotope": "67Zn", "quadrupole_coupling_size_MHz": 15.1, "highest_NQR_line_MHz": 4.46}, "Zn2": {"Vzz_1e21_V_per_m2": 1.46, "asymmetry": 0.39, "Vzz_axis": "at 83° to its shortest bond (to Mg)", "isotope": "67Zn", "quadrupole_coupling_size_MHz": 4.31, "highest_NQR_line_MHz": 1.26}}}, "structure": {"cell": {"a": 6.584, "b": 17.854, "c": 7.887}, "sites": [["Ba", "8f", 0, 0.1038, 0.4002], ["Mg", "4a", 0, 0, 0], ["Mg", "8e", 0.25, 0.2695, 0.25], ["Zn", "8e", 0.25, 0.4296, 0.25], ["Zn", "8f", 0, 0.1569, -0.0232]], "relaxed_in": "r²SCAN", "starting_structure": "a calculated one from the Alexandria database"}, "ground_state": {"method": "r²SCAN", "program": "dft", "energy_above_hull_meV_per_atom": 99, "magnetic_order": "none"}, "notes_on_the_results": {"notes": ["At Ba, Mg1 and Mg2, a coarser mesh of k-points may change the gradient by up to a quarter, or by 0.04 × 10²¹ V/m² where it is small.", "The remaining notes are on the crystal's structure and ground state.", "The crystal's relaxation moved far from the starting structure."]}, "run_times": {"this_property": ["r²SCAN single point with electric field gradients, 2 runs (18 atoms): 9 s (200 k-points) and 56 s (420 k-points) on 16 vCPUs."]}}